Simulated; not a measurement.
{"formula": "C7H9N2NaO6", "space_group": "P-1", "property": "electric field gradients and quadrupole couplings", "method": {"name": "r²SCAN+rVV10", "program": "dft", "known_error": "In our tests on 74 crystals, 83 quadrupole couplings of various elements lay typically 10% from the measured ones, and within 25% four times in five, though small ones can be far off."}, "notes": ["The gradients are for atoms at rest. Vzz is the tensor's principal value of largest size. A coupling is the size of eQVzz/h, for the isotope's tabulated quadrupole moment Q (Stone, IAEA, INDC(NDS)-0833, 2021). A site's number counts its element's sites in the structure's order.", "Our tests had no ²H, and no ¹⁴N in a molecule. Where water or a CH₃, NH₃ or NH₄ group turns, a measured coupling is an average, and can be far smaller.", "The remaining notes are on the crystal's structure and ground state.", "The gap in r²SCAN+rVV10 is typically 20 to 30% too narrow, by our tests."], "caution": "Some of these results are doubtful; see the notes after them.", "values": {"sites": {"Na": {"Vzz_1e21_V_per_m2": 0.74, "asymmetry": 0.8, "Vzz_axis": "at 18° to its shortest bond (to O)", "isotope": "23Na", "quadrupole_coupling_size_MHz": 1.87, "highest_NQR_line_MHz": 1.03}, "C1": {"Vzz_1e21_V_per_m2": 2.27, "asymmetry": 0.17}, "C2": {"Vzz_1e21_V_per_m2": -3.26, "asymmetry": 0.64}, "C3": {"Vzz_1e21_V_per_m2": 2.78, "asymmetry": 0.81}, "C4": {"Vzz_1e21_V_per_m2": 2.45, "asymmetry": 0.4}, "C5": {"Vzz_1e21_V_per_m2": 1.82, "asymmetry": 0.43}, "C6": {"Vzz_1e21_V_per_m2": 3.28, "asymmetry": 0.1}, "C7": {"Vzz_1e21_V_per_m2": 3.69, "asymmetry": 0.24}, "O1": {"Vzz_1e21_V_per_m2": -21.9, "asymmetry": 0.69, "isotope": "17O", "quadrupole_coupling_size_MHz": 13.6, "highest_NQR_line_MHz": 3.78}, "O2": {"Vzz_1e21_V_per_m2": -13.2, "asymmetry": 0.86, "isotope": "17O", "quadrupole_coupling_size_MHz": 8.14, "highest_NQR_line_MHz": 2.2}, "O3": {"Vzz_1e21_V_per_m2": -21.9, "asymmetry": 0.69, "isotope": "17O", "quadrupole_coupling_size_MHz": 13.5, "highest_NQR_line_MHz": 3.77}, "O4": {"Vzz_1e21_V_per_m2": -12.9, "asymmetry": 0.87, "isotope": "17O", "quadrupole_coupling_size_MHz": 8.01, "highest_NQR_line_MHz": 2.16}, "O5": {"Vzz_1e21_V_per_m2": -12.6, "asymmetry": 0.61, "isotope": "17O", "quadrupole_coupling_size_MHz": 7.79, "highest_NQR_line_MHz": 2.2}, "O6": {"Vzz_1e21_V_per_m2": -13.9, "asymmetry": 0.45, "isotope": "17O", "quadrupole_coupling_size_MHz": 8.61, "highest_NQR_line_MHz": 2.49}, "N1": {"Vzz_1e21_V_per_m2": -2.69, "asymmetry": 0.01, "isotope": "14N", "quadrupole_coupling_size_MHz": 1.33, "highest_NQR_line_MHz": 0.999}, "N2": {"Vzz_1e21_V_per_m2": -6.91, "asymmetry": 0.48, "isotope": "14N", "quadrupole_coupling_size_MHz": 3.42, "highest_NQR_line_MHz": 2.98}, "H1": {"Vzz_1e21_V_per_m2": 3.57, "asymmetry": 0.11, "isotope": "2H", "quadrupole_coupling_size_MHz": 0.246, "highest_NQR_line_MHz": 0.192}, "H2": {"Vzz_1e21_V_per_m2": 2.87, "asymmetry": 0.06, "isotope": "2H", "quadrupole_coupling_size_MHz": 0.198, "highest_NQR_line_MHz": 0.152}, "H3": {"Vzz_1e21_V_per_m2": 3.3, "asymmetry": 0.13, "isotope": "2H", "quadrupole_coupling_size_MHz": 0.228, "highest_NQR_line_MHz": 0.178}, "H4": {"Vzz_1e21_V_per_m2": 3.6, "asymmetry": 0.12, "isotope": "2H", "quadrupole_coupling_size_MHz": 0.249, "highest_NQR_line_MHz": 0.194}, "H5": {"Vzz_1e21_V_per_m2": 3.32, "asymmetry": 0.17, "isotope": "2H", "quadrupole_coupling_size_MHz": 0.229, "highest_NQR_line_MHz": 0.182}, "H6": {"Vzz_1e21_V_per_m2": 2.87, "asymmetry": 0.06, "isotope": "2H", "quadrupole_coupling_size_MHz": 0.199, "highest_NQR_line_MHz": 0.152}, "H7": {"Vzz_1e21_V_per_m2": 3.26, "asymmetry": 0.14, "isotope": "2H", "quadrupole_coupling_size_MHz": 0.225, "highest_NQR_line_MHz": 0.177}, "H8": {"Vzz_1e21_V_per_m2": 3.4, "asymmetry": 0.11, "isotope": "2H", "quadrupole_coupling_size_MHz": 0.235, "highest_NQR_line_MHz": 0.182}, "H9": {"Vzz_1e21_V_per_m2": 2.88, "asymmetry": 0.03, "isotope": "2H", "quadrupole_coupling_size_MHz": 0.199, "highest_NQR_line_MHz": 0.151}}}, "structure": {"cell": {"a": 6.45, "b": 6.84, "c": 11.637, "alpha": 74.85, "beta": 85.62, "gamma": 66.86}, "sites": [["Na", "2i", 0.2262, 0.0805, 0.4406], ["C", "2i", 0.2091, 0.2002, 0.9507], ["C", "2i", 0.2291, 0.0363, 0.053], ["C", "2i", 0.2475, 0.1495, 0.8397], ["C", "2i", 0.2831, 0.8182, 0.0526], ["C", "2i", 0.3053, 0.9286, 0.8367], ["C", "2i", 0.3182, 0.7702, 0.9429], ["C", "2i", 0.3674, 0.8538, 0.7242], ["O", "2i", 0.1376, 0.2894, 0.1668], ["O", "2i", 0.163, 0.7546, 0.5199], ["O", "2i", 0.2118, 0.95, 0.2582], ["O", "2i", 0.2106, 0.4521, 0.3957], ["O", "2i", 0.3972, 0.6568, 0.7291], ["O", "2i", 0.3944, 0.985, 0.6314], ["N", "2i", 0.1903, 0.0962, 0.1665], ["N", "2i", 0.222, 0.3156, 0.7387], ["H", "2i", 0.0799, 0.535, 0.3407], ["H", "2i", 0.1628, 0.3678, 0.9557], ["H", "2i", 0.1914, 0.6388, 0.4785], ["H", "2i", 0.2659, 0.6922, 0.5892], ["H", "2i", 0.2468, 0.4468, 0.7506], ["H", "2i", 0.2988, 0.6935, 0.1345], ["H", "2i", 0.3004, 0.2579, 0.668], ["H", "2i", 0.3448, 0.435, 0.347], ["H", "2i", 0.3602, 0.6041, 0.9363]], "relaxed_in": "r²SCAN+rVV10", "starting_structure": "a measured one from the Crystallography Open Database"}, "ground_state": {"method": "r²SCAN+rVV10", "program": "dft", "energy_above_hull_meV_per_atom": 259, "magnetic_order": "none"}, "notes_on_the_results": {"notes": ["Where the asymmetry is near 1, Vzz's sign and axis say little.", "The remaining notes are on the crystal's structure and ground state.", "Its volume ends 5% smaller than in the measured structure from which it began. The calculation leaves out thermal and zero-point expansion."]}, "run_times": {"this_property": ["r²SCAN+rVV10 single point with electric field gradients (50 atoms, 90 k-points): 22 s on 16 vCPUs (AMD EPYC)."]}}